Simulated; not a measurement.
{"formula": "KLiZrS3", "space_group": "P2_1/m", "property": "spin–orbit splittings at the band edges", "method": {"name": "r²SCAN with spin–orbit coupling", "program": "dft", "known_error": "In our tests on 11 semiconductors with no atom heavier than tellurium, r²SCAN's split-off energies were typically 5% under the measured ones (in Carrier and Wei, arXiv:cond-mat/0403409), while its gaps are usually too narrow, and its spin splittings have had only one test against measurement (Sakano et al., arXiv:1205.3005)."}, "notes": ["The bands, and so the gap, were made self-consistent with spin–orbit coupling, with no atom moved.", "The crystal has an inversion, which with time reversal keeps every level twofold, so no band's spins are split.", "Coordinates of k are in the reciprocal axes of the conventional cell.", "The remaining notes are on the crystal's structure and ground state.", "The gap in r²SCAN is typically 20 to 30% too narrow, by our tests."], "values": {"r²SCAN_gap_without_the_coupling_eV": 1.85, "r²SCAN_gap_with_the_coupling_eV": 1.85, "valence_top_at": "near k = (0.5, 0.08, −0.5)", "conduction_bottom_at": "zone-boundary point k = (0, 0, 0.5)", "valence_spin_splitting_meV": 0, "valence_spin_splitting_coefficient_α_eV_Å": 0, "conduction_spin_splitting_meV": 0, "conduction_spin_splitting_coefficient_α_eV_Å": 0}, "structure": {"cell": {"a": 8.537, "b": 3.831, "c": 8.991, "beta": 108.4}, "sites": [["K", "2e", 0.2138, 0.25, 0.2539], ["Li", "2e", 0.0766, 0.25, 0.5992], ["Zr", "2e", 0.6775, 0.25, 0.1584], ["S", "2e", 0.1329, 0.25, 0.8728], ["S", "2e", 0.5348, 0.25, 0.8482], ["S", "2e", 0.7853, 0.25, 0.4483]], "relaxed_in": "r²SCAN", "starting_structure": "a calculated one from the Alexandria database"}, "ground_state": {"method": "r²SCAN", "program": "dft", "energy_above_hull_meV_per_atom": 11, "magnetic_order": "none"}, "notes_on_the_results": {"notes": ["Without the coupling, neither edge is a threefold level that lies clear of the other bands, so no split-off energy is given."]}, "run_times": {"this_property": ["r²SCAN+SOC single point with band energies (12 atoms, 36 k-points, with a search for the band edges over many further k-points): 5 s on 16 vCPUs (AMD EPYC)."]}}